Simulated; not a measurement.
{"material": "Im-3m W(110) on P6₃/mmc TiSe(10-10)", "family": "joints between two conductors", "design": {"substrate": "TiSe", "film": "W", "fit": 1}, "method": "One abrupt interface between two stoichiometric slabs in vacuum, at 0 K, with the film strained to the substrate. Indices are on the axes of each space group's standard setting. Each crystal was relaxed beforehand in r²SCAN+rVV10 in VASP. The learned potential PET-MAD ranked its faces and endings, and with D3 chose the arrangement, and but for magnetic metals and some other magnets set the film's thinning and inner displacements and each slab's far face, which DFT holds as they are. r²SCAN+rVV10 in our DFT code (PAW, 480 eV, dipole correction) relaxed up to 6 Å on each side of the interface, and the same atoms of each slab alone, for up to three pairs of endings. The values are those of the pair with the highest work of separation less the cost of its two cuts, which is the potential's less what the bare slabs gain in DFT.", "check_against_measurements": {"summary": "The works were compared with published values for 30 pairs. The 6 pairs of solid elements, whose values rest on estimated surface energies, were 0.27 J/m² off (root mean square), but the 24 of a metal on a carbide, nitride or boride, mostly measured as liquid drops and then raised by 28% (the median by which the solid metals' calculated surface energies exceed their liquids' measured surface tensions), were 1.3 J/m² too high on average, and their differences hardly beat predicting none (1.15 against 1.26 J/m²). The work functions of 41 faces, nearly all of elements, were 0.31 eV off, and 0.11 eV too low on average. Works between other compounds, and the distance, are unchecked. About a fifth of the library was added after this comparison: most of its magnets, ordered alloys and semimetals, every crystal of over 24 atoms, and those with Pr, Nd or a noble gas.", "properties": {"work of separation": {"bar": "missed, with an error in a change of 1.18 J/m², against a bar of 0.45 and 1.44 for predicting no change", "least_change_taken_as_resolved": "1.45 J/m²"}, "contact potential": {"bar": "missed, with an error in a change of 0.41 eV, against a bar of 0.30 and 0.82 for predicting no change", "least_change_taken_as_resolved": "0.45 eV"}}}, "warnings": ["Nothing tests how far the two crystals would react in time, or whether this interface could be grown. Other faces, endings or oxygen contents can give very different values."], "caution": "Some of these results are doubtful; see the notes after them.", "substrate": {"formula": "TiSe", "space_group": "P6_3/mmc", "lattice_lengths_A": [3.415, 3.415, 6.753], "face": "(10-10)", "cells_in_the_ending": 1, "outer_planes_before_relaxing": "Se, Ti₂ at 1.0 Å, Se at 2.0 Å, Se at 3.0 Å", "on_the_relaxed_bare_face": "each element's outermost atom lies at a depth of 0.0 Å for Se and 1.2 Å for Ti", "bare_work_function_eV": 3.93}, "film": {"formula": "W", "space_group": "Im-3m", "lattice_lengths_A": [3.159, 3.159, 3.159], "face": "(110)", "cells_in_the_ending": 1, "outer_planes_before_relaxing": "W, W at 2.2 Å", "note": "The lattice lengths are the unstrained crystal's, and the bare levels the strained film's.", "bare_work_function_eV": 4.96}, "fit": "10 cells of W(110) on 3 of TiSe(10-10), with [1-1-2] along [1-21-3], in 69.2 Å² and 108 atoms; the film is strained by +1.7% and −3.6% in the plane and +0.9% along its normal", "values": {"work_of_separation_J_per_m2": 2.75, "shortest_distance_across_A": 2.55, "contact_potential_eV": 1.03}, "standard_errors": {}, "definitions": {"work_of_separation_J_per_m2": "The energy to part the interface into two relaxed slabs, with the film still strained.", "shortest_distance_across_A": "The shortest distance between an atom of the substrate and one of the film.", "contact_potential_eV": "The film's work function less the substrate's, on the bare faces that join."}, "search": ["the learned potential PET-MAD, with D3's dispersion, relaxed 32 placings, and has a work of separation of 3.01 J/m² for this one", "TiSe ends, before relaxing and in one cell of its face, in Se, Ti₂ at 1.0 Å, Se at 2.0 Å, Se at 3.0 Å"], "other_endings": [], "bonding": "shortest distance across 2.55 Å (W–Se, the film's atom first); contacts within 1.17 times their covalent radii and 0.7 Å of both atoms' shortest: W–Se 13.0 per nm² at 2.55–3.20 Å, W–Ti 28.9 per nm² at 2.63–3.34 Å", "structure": {"cell_A": [[3.415, 6.753, 0.0], [-6.829, 6.753, 0.0], [0.0, 0.0, 38.4]], "symbols": "Se Ti Ti Se Se Ti Ti Se Se Ti Ti Se Se Ti Ti Se Se Ti Ti Se Se Ti Ti Se Se Ti Ti Se Se Ti Ti Se Se Ti Ti Se Se Ti Ti Se Se Ti Ti Se Se Ti Ti Se W W W W W W W W W W W W W W W W W W W W W W W W W W W W W W W W W W W W W W W W W W W W W W W W W W W W W W W W W W W W", "substrate_atoms": 48, "positions_from_the_learned_potential_A": [[-3.42, 8.44, 7.16], [-1.71, 6.95, 8.44], [-1.71, 9.93, 8.44], [-3.42, 5.07, 9.03], [-1.71, 8.44, 10.35], [-0.0, 6.71, 11.15], [-3.42, 3.42, 11.15], [-5.12, 5.07, 12.16], [-3.4, 8.42, 13.16], [-1.68, 6.72, 14.11], [-1.7, 10.15, 14.07], [-3.44, 5.13, 15.23], [-1.71, 8.43, 16.15], [-3.93, 6.42, 17.65], [-3.51, 9.14, 17.87], [-2.0, 11.17, 17.91], [-0.0, 1.69, 7.16], [-5.12, 6.95, 8.44], [-5.12, 9.93, 8.44], [-3.42, 11.82, 9.03], [-5.13, 8.44, 10.35], [-3.42, 6.71, 11.15], [-3.42, 10.17, 11.15], [1.71, 5.07, 12.16], [-0.02, 1.71, 13.16], [-5.16, 6.72, 14.07], [-5.08, 10.16, 14.06], [-3.41, 11.82, 15.09], [-5.12, 8.45, 16.1], [0.1, 0.99, 17.87], [0.5, 3.72, 17.66], [2.04, 5.69, 17.9], [-0.0, 8.44, 7.16], [1.7, 6.95, 8.44], [-1.71, 3.18, 8.44], [-0.0, 5.07, 9.03], [1.7, 8.44, 10.35], [-3.42, 13.46, 11.15], [-0.0, 3.42, 11.15], [-1.71, 5.07, 12.16], [0.0, 8.44, 13.17], [1.71, 6.73, 14.08], [-1.73, 3.41, 14.1], [0.03, 5.01, 15.23], [-1.69, 1.7, 16.14], [-0.09, 7.04, 17.63], [0.11, 9.79, 17.65], [-1.72, 5.07, 18.05], [1.02, 6.41, 31.24], [-0.35, 5.73, 29.06], [1.01, 6.41, 26.82], [-0.35, 5.73, 24.57], [1.02, 6.41, 22.34], [-0.35, 5.72, 20.12], [-3.42, 11.81, 31.24], [2.04, 4.38, 29.06], [-3.43, 11.81, 26.82], [2.04, 4.38, 24.56], [-3.42, 11.81, 22.32], [2.04, 4.33, 20.08], [-1.03, 10.46, 31.24], [-2.4, 9.79, 29.06], [-1.04, 10.46, 26.82], [-2.4, 9.79, 24.56], [-1.04, 10.46, 22.34], [-2.34, 9.82, 20.1], [-2.05, 2.36, 31.24], [-0.01, 8.44, 29.06], [-2.06, 2.36, 26.82], [-0.01, 8.43, 24.56], [-2.05, 2.36, 22.33], [-0.01, 8.43, 20.06], [0.34, 1.01, 31.24], [2.38, 7.09, 29.06], [0.33, 1.01, 26.82], [2.38, 7.08, 24.56], [0.33, 1.02, 22.3], [2.33, 7.06, 20.1], [-4.1, 6.41, 31.24], [-5.47, 5.73, 29.06], [-4.11, 6.41, 26.82], [-5.47, 5.74, 24.56], [-4.11, 6.42, 22.3], [-5.46, 5.8, 20.08], [-1.71, 5.06, 31.24], [-3.08, 4.38, 29.06], [-1.72, 5.06, 26.82], [-3.09, 4.39, 24.57], [-1.72, 5.06, 22.31], [-3.08, 4.4, 20.12], [0.68, 3.71, 31.24], [-0.69, 3.03, 29.06], [0.67, 3.71, 26.82], [-0.69, 3.03, 24.56], [0.68, 3.7, 22.3], [-0.73, 3.0, 19.99], [-3.76, 9.11, 31.24], [-5.13, 8.44, 29.06], [-3.77, 9.11, 26.82], [-5.13, 8.43, 24.56], [-3.77, 9.1, 22.3], [-5.13, 8.44, 19.99], [-1.37, 7.76, 31.24], [-2.74, 7.09, 29.06], [-1.38, 7.76, 26.82], [-2.74, 7.08, 24.56], [-1.38, 7.76, 22.33], [-2.7, 7.12, 19.99]], "relaxed_positions_A": [[-3.42, 8.44, 7.16], [-1.71, 6.95, 8.44], [-1.71, 9.93, 8.44], [-3.42, 5.07, 9.03], [-1.71, 8.44, 10.35], [-0.0, 6.71, 11.15], [-3.42, 3.42, 11.15], [-5.12, 5.07, 12.16], [-3.41, 8.42, 13.18], [-1.7, 6.74, 14.16], [-1.69, 10.13, 14.1], [-3.44, 5.11, 15.2], [-1.72, 8.33, 16.3], [-3.93, 6.68, 17.55], [-3.67, 9.5, 17.89], [-1.62, 11.11, 18.06], [-0.0, 1.69, 7.16], [-5.12, 6.95, 8.44], [-5.12, 9.93, 8.44], [-3.42, 11.82, 9.03], [-5.13, 8.44, 10.35], [-3.42, 6.71, 11.15], [-3.42, 10.17, 11.15], [1.71, 5.07, 12.16], [-0.01, 1.71, 13.15], [-5.17, 6.73, 14.12], [-5.1, 10.15, 14.07], [-3.39, 11.78, 15.06], [-5.18, 8.52, 16.13], [0.02, 1.09, 17.93], [0.28, 3.86, 17.68], [2.31, 5.49, 17.88], [-0.0, 8.44, 7.16], [1.7, 6.95, 8.44], [-1.71, 3.18, 8.44], [-0.0, 5.07, 9.03], [1.7, 8.44, 10.35], [-3.42, 13.46, 11.15], [-0.0, 3.42, 11.15], [-1.71, 5.07, 12.16], [0.0, 8.42, 13.18], [1.73, 6.71, 14.09], [-1.74, 3.41, 14.13], [0.02, 5.04, 15.23], [-1.65, 1.62, 16.09], [0.18, 6.84, 17.6], [0.52, 9.69, 17.82], [-1.83, 5.31, 18.07], [0.93, 6.45, 31.28], [-0.44, 5.78, 29.1], [0.93, 6.45, 26.86], [-0.44, 5.77, 24.62], [0.93, 6.45, 22.39], [-0.46, 5.75, 20.18], [-3.51, 11.85, 31.28], [1.95, 4.43, 29.1], [-3.51, 11.85, 26.86], [1.95, 4.42, 24.61], [-3.51, 11.85, 22.36], [1.94, 4.39, 20.18], [-1.12, 10.5, 31.28], [-2.48, 9.83, 29.1], [-1.12, 10.5, 26.86], [-2.5, 9.83, 24.62], [-1.12, 10.5, 22.4], [-2.43, 9.86, 20.2], [-2.14, 2.4, 31.28], [-0.09, 8.48, 29.1], [-2.15, 2.4, 26.86], [-0.1, 8.48, 24.61], [-2.14, 2.4, 22.36], [-0.09, 8.44, 20.15], [0.25, 1.05, 31.28], [2.3, 7.13, 29.1], [0.24, 1.05, 26.86], [2.3, 7.13, 24.61], [0.24, 1.06, 22.34], [2.22, 7.09, 20.14], [-4.19, 6.45, 31.28], [-5.56, 5.78, 29.1], [-4.2, 6.45, 26.86], [-5.56, 5.78, 24.61], [-4.2, 6.47, 22.31], [-5.56, 5.88, 20.15], [-1.8, 5.1, 31.28], [-3.17, 4.43, 29.1], [-1.81, 5.1, 26.86], [-3.18, 4.43, 24.62], [-1.81, 5.1, 22.37], [-3.17, 4.42, 20.14], [0.59, 3.75, 31.28], [-0.78, 3.08, 29.1], [0.58, 3.75, 26.86], [-0.78, 3.07, 24.61], [0.58, 3.74, 22.37], [-0.81, 3.03, 20.09], [-3.85, 9.15, 31.28], [-5.22, 8.48, 29.1], [-3.86, 9.15, 26.86], [-5.22, 8.48, 24.6], [-3.86, 9.14, 22.36], [-5.22, 8.51, 20.03], [-1.46, 7.8, 31.28], [-2.83, 7.13, 29.1], [-1.46, 7.8, 26.86], [-2.83, 7.13, 24.61], [-1.47, 7.8, 22.37], [-2.79, 7.22, 20.02]], "largest_force_eV_per_A": 0.071}, "notes_on_the_results": {"warnings": ["The joined cell has rearranged, moving an atom of Ti in TiSe by 1.4 Å, and another search could end elsewhere.", "The calculated cell of TiSe differs in shape from its measured one by over 5%, so the fit and the strains may not be the real crystal's."]}, "run_times": ["structure search with the learned potential PET-MAD and D3 (108 atoms): 104 s on 16 vCPUs (AMD EPYC).", "r²SCAN+rVV10 relaxation of a slab in our DFT code, 3 runs (48 to 108 atoms): 44 to 650 s each on 16 vCPUs (AMD EPYC, Intel Xeon).", "r²SCAN+rVV10 single point of a slab in our DFT code, 3 runs (48 to 108 atoms): 75 to 616 s each on 16 vCPUs (AMD EPYC, Intel Xeon)."]}